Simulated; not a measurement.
{"formula": "Mn5Si3O12", "space_group": "I4_1/a", "property": "the elastic constants, and the bulk, shear and Young's moduli", "method": {"name": "small strains, starting from the crystal as relaxed in revPBE+D3", "program": "our DFT code", "run_in": "revPBE+D3", "as_run": ["Our DFT code strained the relaxed crystal, in revPBE+D3."], "in_general": "The cell is strained slightly along each independent direction, its atoms are relaxed, and the elastic constants are read from the stresses, in the ground state's own method and magnetic order. The moduli are Hill's means for a dense polycrystal at 0 K. They say how a perfect crystal gives at first, and nothing of when it yields or breaks. Our DFT code, VASP or ABINIT gives the forces and stresses, and our own scripts fit the constants to them. Outside our DFT code they also relax the atoms, and they correct VASP's stress for its cutoff."}, "notes": ["Our DFT code strained the relaxed crystal, in revPBE+D3."], "caution": "Some of these results are doubtful; see the notes after them.", "values": {"bulk_modulus_in_GPa": null, "shear_modulus_in_GPa": null, "Young's_modulus_in_GPa": null}, "structure": {"origin_choice": 2, "cell": {"a": 11.796, "c": 11.914}, "sites": [["Mn", "8c", 0, 0, 0], ["Mn", "8d", 0, 0, 0.5], ["Mn", "8e", 0, 0.25, 0.3727], ["Mn", "16f", 0.1264, 0.0007, 0.7511], ["Si", "4a", 0, 0.25, 0.125], ["Si", "4b", 0, 0.25, 0.625], ["Si", "16f", 0.1242, 0.4956, 0.7605], ["O", "16f", 0.034, 0.0517, 0.3287], ["O", "16f", 0.0354, 0.4404, 0.8541], ["O", "16f", 0.0473, 0.1519, 0.0386], ["O", "16f", 0.0537, 0.3435, 0.535], ["O", "16f", 0.1481, 0.0411, 0.5455], ["O", "16f", 0.168, 0.4688, 0.0646]], "relaxed_in": "revPBE+D3", "starting_structure": "a measured one from the Crystallography Open Database"}, "notes_on_the_results": {"notes": ["Stiffness: a strain of about 1% moves atoms by up to 0.17 Å, too far for the stresses to be taken as linear in it, so there are no reliable elastic constants. The crystal is very soft along that motion, or unstable. Atoms of the site O4 move furthest, one of them roughly along b, under the strain ε₃ = −1%, ε₄ = −1.5%, ε₆ = +1.5% (x along a and y in the plane of a and b).", "A linear fit to the stresses all the same gives, in GPa, C₁₁ = 216, C₁₂ = 117, C₁₃ = 123, C₃₃ = 153, C₄₄ = 28.7, C₆₆ = 46.6, C₁₆ = −3.8 (atoms relaxed under strains of about 1%, x along a and y in the plane of a and b). Hill's mean of those gives a bulk modulus of 144 GPa and a shear modulus of 34.0 GPa. These numbers may be far off, and don't count as results."], "on_the_method": {"caveats": ["D3's coefficients change steeply with this crystal's size, which may have given it a false cell, energy, modulus or magnetic order."]}}, "run_times": {"this_calculation": ["Our DFT code, revPBE+D3 relaxation in a fixed cell for the elastic constants, 5 runs (80 atoms, 4×4×4 k-mesh, spin-polarised): from 4.6 min (4 steps) to 19 min (9 steps) on 16 vCPUs (AMD EPYC), summing to 54 min."]}}